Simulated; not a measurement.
{"formula": "CsHgSnS3", "space_group": "C2/m", "property": "relaxed structure and formation energy", "method": {"name": "r²SCAN+rVV10", "program": "dft"}, "notes": ["A learned potential took the relaxation's first steps, and DFT finished it. No distortion of lower symmetry was looked for, except any that an order of spins or orbitals brings, so the crystal may be unstable against one.", "The values with spin–orbit coupling rest on a further run, with no atom moved. All the others leave it out.", "The hull is built from a list of measured and predicted phases of these elements, in the same method. Most of those were relaxed by a learned potential and then loosely by DFT, which in a few left the potential's cell as it was.", "A label such as S1 counts that element's sites, in the structure's order.", "Our list of phases has no other structure of this formula, so none was compared.", "The gap in r²SCAN+rVV10 is typically 20 to 30% too narrow, by our tests."], "structure": {"cell": {"a": 12.041, "b": 7.959, "c": 8.883, "beta": 119.92}, "sites": [["Cs", "4i", 0.1884, 0, 0.692], ["Hg", "4g", 0, 0.2279, 0], ["Sn", "4i", 0.4508, 0, 0.3176], ["S", "4i", 0.2333, 0, 0.1057], ["S", "8j", 0.0625, 0.2511, 0.2973]], "relaxed_in": "r²SCAN+rVV10", "before_relaxation": {"source": "a calculated one from the Alexandria database", "space_group": "C2/m", "cell": {"a": 11.974, "b": 8.611, "c": 8.913, "beta": 119.2}, "sites": [["Cs", "4i", 0.188, 0, 0.689], ["Hg", "4g", 0, 0.2298, 0], ["Sn", "4i", 0.4434, 0, 0.314], ["S", "4i", 0.2239, 0, 0.1039], ["S", "8j", 0.0562, 0.265, 0.296]]}}, "values": {"formation_energy_eV_per_atom": -0.683, "energy_above_hull_meV_per_atom": 73, "cohesive_energy_eV_per_atom": 3.05, "band_gap_eV": 1.7, "gap_is_direct": false, "least_direct_gap_eV": 1.73, "density_g_per_cm3": 4.94, "volume_Å3_per_atom": 30.74, "magnetic_order": "none", "formation_energy_with_spin_orbit_eV_per_atom": -0.685, "band_gap_with_spin_orbit_eV": 1.68, "least_direct_gap_with_spin_orbit_eV": 1.71, "dimensions_of_bonding": 3, "is_polar": false, "nearest_neighbours_Å": {"Sn–S": 2.34, "Hg–S": 2.36, "Cs–S": 3.44}, "neighbours": {"Cs": "9 S (7 at 3.44 to 3.66 and 2 at 4.27 Å), 2 Hg at 4.00 Å and 1 Cs at 4.10 Å", "Hg": "4 S (2 at 2.36 and 2 at 3.07 Å, the nearest two 171° apart) [HgS₄, with angles of 88, 97, 108 and 171°]", "Sn": "3 S (1 at 2.34 and 2 at 2.45 Å) and 1 Sn at 2.84 Å [SnS₃, with angles of 108 and 112°]", "S1": "1 Sn at 2.34 Å, 2 Hg at 3.07 Å and 3 Cs (1 at 3.44 and 2 at 4.27 Å)", "S2": "1 Hg at 2.36 Å, 1 Sn at 2.45 Å (Hg–S–Sn 105°) and 3 Cs (1 at 3.56, 1 at 3.64 and 1 at 3.66 Å)"}, "shortest_distances_of_other_pairs_Å": {"Hg–Hg": 3.63, "Hg–Sn": 3.83}, "lowest_mixture_of_other_formulas": [{"formula": "CsSnS2", "space_group": "Pnma", "share_of_atoms": 0.667, "formation_energy_eV_per_atom": -1.012, "structure_is_from": "Alexandria"}, {"formula": "HgS", "space_group": "P3_221", "share_of_atoms": 0.333, "formation_energy_eV_per_atom": -0.242, "structure_is_from": "the Materials Project"}], "energy_above_that_mixture_meV_per_atom": 73}, "notes_on_the_results": {"notes": ["Through its 4 S, Hg shares an edge with 1 Hg, and corners with 4 Sn. Through its 3 S, Sn shares corners with 4 Hg. That count leaves out Cs.", "The formation energy is relative to bcc Cs, solid Hg, grey Sn and orthorhombic S₈.", "No moments survive from a start with parallel spins.", "The band gap is indirect, from the zone-boundary point k = (0, 0, 0.5) to a point near k = (0.31, 0, −0.54). At their nearest, the two edges' k-points lie 0.17 Å⁻¹ apart. The least direct gap lies at the zone-boundary point k = (0, 0, 0.5). Here k is in the reciprocal axes of the conventional cell."], "on_the_method": {"known_error": "On compounds with a large volume per atom in our tests, it missed measured formation enthalpies by 0.06 eV per atom and volumes by 1.7% on average. Its competing phases and elements may have used any of our builds. Put on one zero, their energies agreed within 0.13 meV per atom in nine of ten, but about one magnetic run in fifty ended in another state."}}, "run_times": {"relaxation_and_ground_state": ["The learned potential PET-MAD, first guess at the structure, which DFT may not use (12 atoms): 17 s on 4 vCPUs (AMD EPYC).", "r²SCAN+rVV10 single point, 2 runs (12 atoms): 10 s (18 k-points) and 26 s (36 k-points, spin-polarised) on 4 vCPUs (Intel Xeon).", "r²SCAN+rVV10 single point (12 atoms, 100 k-points): 9 s on 16 vCPUs (Intel Xeon).", "r²SCAN+rVV10 relaxation (12 atoms, 36 k-points, 7 steps): 11 s on 16 vCPUs (Intel Xeon).", "r²SCAN+rVV10 single point with band energies, 2 runs (12 atoms, 36 k-points): 10 s (bands at 30 k-points) and 13 s (bands at 72 k-points) on 16 vCPUs (Intel Xeon).", "r²SCAN+rVV10 single point with band energies (12 atoms, 36 k-points, bands at 18 k-points): 16 s on 4 vCPUs (Intel Xeon).", "r²SCAN+rVV10+SOC single point with band energies (12 atoms, 18 k-points, bands at 12 k-points): 17 s on 16 vCPUs (Intel Xeon).", "Together these used 21 vCPU-minutes."]}}